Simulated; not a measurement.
{"formula": "AuCrO4", "space_group": "P2_1/m", "property": "effective masses", "method": {"name": "r²SCAN+U without spin–orbit coupling or phonons, as the bare bands' conductivity masses, averaged over each edge's carriers at 300 K", "program": "The DFT code and BoltzTraP2 26.3.1", "known_error": "We have no test on magnets, whose masses depend strongly on the functional and the U."}, "notes": ["The layers lie in the ab plane.", "A carrier's mass is the harmonic mean over directions.", "The distance to the next band is the least at one k-point, among the states within 0.1 eV of the edge.", "The moments are held in their order, which a real crystal may have lost at 300 K. Another order, even of nearly the same energy, can halve or double a heavy mass.", "Values are capped at 50 mₑ. A heavier mass is only rough, and the interpolation's noise can make it far too light.", "These masses can depend strongly on the U, and with the same U two codes differed by a quarter in one of our tests. Real carriers in such a crystal may hop as small polarons, which are left out.", "The remaining notes are on the crystal's structure and ground state.", "r²SCAN+U can choose the wrong magnetic order, or give one to a crystal that really has none."], "caution": "Some of these results are doubtful; see the notes after them.", "structure": {"cell": {"a": 4.864, "b": 7.319, "c": 5.204, "beta": 109.3}, "sites": [["Au", "2a", 0, 0, 0], ["Cr", "2e", 0.4028, 0.25, 0.6985], ["O", "2e", 0.364, 0.25, 0.3827], ["O", "2e", 0.7768, 0.25, 0.8964], ["O", "4f", 0.2561, 0.0619, 0.7706]], "relaxed_in": "r²SCAN+U (U = 1 eV on Cr)", "starting_structure": "a calculated one from the Alexandria database"}, "values": {"electron_mass_mₑ": 0.62, "electron_masses_by_direction_mₑ": {"along b": 0.21, "at 5° from a": 24, "at 5° from the normal to the ab plane": "over 50"}, "electron_mass_within_layers_mₑ": 0.41, "electron_density_of_states_mass_mₑ": 8.4, "effective_density_of_conduction_states_at_300_K_per_cm3": 6.1e+20, "distance_to_the_next_conduction_band_of_its_spin_eV": 0.0, "hole_mass_mₑ": 0.6, "hole_masses_by_direction_mₑ": {"along b": 0.21, "at 3° from a": 10, "at 3° from the normal to the ab plane": "over 50"}, "hole_mass_within_layers_mₑ": 0.4, "hole_density_of_states_mass_mₑ": 6.3, "effective_density_of_valence_states_at_300_K_per_cm3": 4e+20, "distance_to_the_next_valence_band_of_its_spin_eV": 0.0}, "ground_state": {"method": "r²SCAN+U", "program": "dft", "energy_above_hull_meV_per_atom": 86, "magnetic_order": "antiferromagnetic"}, "notes_on_the_results": {"notes": ["Electrons: 0.21 mₑ along b, 23.6 at 5° from a and 120 at 5° from the normal to the ab plane, with a harmonic mean of 0.62. Within the layers the mass runs from 0.21 mₑ along b to 23.8 along a, with a harmonic mean of 0.41. Their density-of-states mass, with all bands and valleys, is 8.37 mₑ. Two bands of one spin meet at the edge, to within 5 meV.", "Holes: 0.21 mₑ along b, 9.98 at 3° from a and over 67 at 3° from the normal to the ab plane, with a harmonic mean of 0.60. Within the layers the mass runs from 0.21 mₑ along b to 10.0 along a, with a harmonic mean of 0.40. Their density-of-states mass, with all bands and valleys, is 6.33 mₑ. At the edge's own wavevector, the next band of its spin lies 0.07 eV lower. Among the states within 0.1 eV of the edge, that vertical distance falls to zero.", "HSE06 puts a band edge in another valley, so the masses may differ from these.", "The gap of these bands, 0.19 eV, is well under HSE06's, 1.09, so a light band's mass is probably too light.", "The magnetic cell is twice as large as the crystal's primitive cell. That folds the bands, so the next band can be the same one, brought from another wavevector.", "A check of the slopes at some points suggests that the interpolation makes the electrons about 10% too heavy.", "The remaining notes are on the crystal's structure and ground state.", "The crystal's relaxation began in space group Cmcm with 12 atoms in the primitive cell, and didn't keep that symmetry.", "Where a spin is spread over several atoms, as here, the gap in r²SCAN+U was mostly from a tenth to nearly all of HSE06's in our tests."]}, "run_times": {"this_property": ["r²SCAN+U single point with band energies, 7 runs (24 atoms, 300 k-points, spin-polarised): from 47 s (bands at 2 k-points) to 2.5 min (bands at 285 k-points) on 16 vCPUs (AMD EPYC), summing to 12 min.", "BoltzTraP2, band interpolation and Boltzmann transport (24 atoms, 8 bands, 797 irreducible k-points): 28 s on 4 vCPUs (AMD EPYC).", "Together these used 3.2 vCPU-hours."]}}